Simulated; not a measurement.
{"series": "Interstitials at interface 1, in a stack of amorphous Al₂O₃ between Pt(111) electrodes, by the element", "what_changes": "the element", "about": "These values are gathered from the members' own records, and the series may have further members that aren't given here. A pair of members is compared in the methods that have both. The methods disagree on it if two put it in opposite orders, each by more than any stated margin, and it's otherwise too close to tell if one is within that margin. Signs are counted likewise. A percentage is null where the mean size is within the margin. Agreement between methods doesn't show that they're right.", "quantities": [{"quantity": "the formation energy at the electrode's Fermi level, with atoms from their elements, in eV", "methods_and_checks": ["Plane-wave PAW DFT, with waves that fade out about a cutoff of 510 eV and end at 561, a shifted 2×2×1 k-mesh and 0.2 eV of Gaussian smearing, extrapolated to none. The meta-GGA r²SCAN relaxed all the atoms, and so did the screened hybrid HSE06 for a defect that was put over 3.5 Å into the oxide. The other values, with the meta-GGA LAK's and the GGA PBEsol's, are single points on r²SCAN's structures. Each functional's last run had a search for lower electronic states, and a free spin unless a note says otherwise. A hybrid gives the oxide the widest gap of these, and is the least suited to the metal. Against 10 measured barriers for electrons, in stacks with stoichiometric interfaces, HSE06 was 1.34 eV off on average (42% of their size), mostly too low. That failed our check, as it did no better between like cases than predicting no change. Against 8 measured barriers for electrons, in stacks with oxidised interfaces, HSE06 was 0.80 eV off on average (25% of their size), mostly too low. That failed our check, as it did no better between like cases than predicting no change. A defect's shift of the barrier had the measured sign in 9 of 9 cases in HSE06, as a median over sites, though 7 of those medians were under 0.1 eV. No formation energy or size of a shift was checked. The cell is neutral, so any charge on the defect comes from the electrodes, whose Fermi level sets it. Every value is for this cell's 9.9 × 10¹³ defects per cm², with no correction to a lone defect. Inside the oxide that density favours smaller charges, lowers a positive defect's levels and raises a negative one's. No value has vibrations or temperature. In r²SCAN this glass's bands lie about 0.5 eV lower in its middle than near its faces, which a charged defect feels, and which the given edges average out. "], "members": [{"member": "H, 1.1 Å from the electrode's outer plane at interface 1", "note": "With a free spin HSE06 makes a false magnet of this electrode (0.50 μB on its average atom), so its values here have no spin. With a free spin LAK makes a false magnet of this electrode (0.47 μB on its average atom), so its values here have no spin.", "HSE06": -0.49, "LAK": -0.27, "r²SCAN": -0.41, "PBEsol": -0.57}, {"member": "O, 1.2 Å from the electrode's outer plane at interface 1", "note": "With a free spin HSE06 makes a false magnet of this electrode (0.50 μB on its average atom), so its values here have no spin. With a free spin LAK makes a false magnet of this electrode (0.47 μB on its average atom), so its values here have no spin.", "HSE06": -0.81, "LAK": -0.92, "r²SCAN": -0.99, "PBEsol": -0.97}], "agreement": {"margin": 0.05, "all methods": {"on_each_member's_sign": {"agree": 2, "disagree": 0}, "on_each_pair's_order": {"agree": 1, "disagree": 0}}, "LAK against HSE06": {"on_each_member's_sign": {"agree": 2, "disagree": 0}, "on_each_pair's_order": {"agree": 1, "disagree": 0}, "mean_difference": 0.055, "mean_absolute_difference_as_percent_of_the_mean_size": 25.4, "mean_absolute_difference_in_changes_between_members_as_percent_of_their_mean_size": 103.1}, "r²SCAN against HSE06": {"on_each_member's_sign": {"agree": 2, "disagree": 0}, "on_each_pair's_order": {"agree": 1, "disagree": 0}, "mean_difference": -0.05, "mean_absolute_difference_as_percent_of_the_mean_size": 20.0, "mean_absolute_difference_in_changes_between_members_as_percent_of_their_mean_size": 81.2}, "PBEsol against HSE06": {"on_each_member's_sign": {"agree": 2, "disagree": 0}, "on_each_pair's_order": {"agree": 1, "disagree": 0}, "mean_difference": -0.12, "mean_absolute_difference_as_percent_of_the_mean_size": 18.5, "mean_absolute_difference_in_changes_between_members_as_percent_of_their_mean_size": 25.0}}}, {"quantity": "the shift of the electron barrier at the nearer interface, in eV", "methods_and_checks": ["Plane-wave PAW DFT, with waves that fade out about a cutoff of 510 eV and end at 561, a shifted 2×2×1 k-mesh and 0.2 eV of Gaussian smearing, extrapolated to none. The meta-GGA r²SCAN relaxed all the atoms, and so did the screened hybrid HSE06 for a defect that was put over 3.5 Å into the oxide. The other values, with the meta-GGA LAK's and the GGA PBEsol's, are single points on r²SCAN's structures. Each functional's last run had a search for lower electronic states, and a free spin unless a note says otherwise. A hybrid gives the oxide the widest gap of these, and is the least suited to the metal. Against 10 measured barriers for electrons, in stacks with stoichiometric interfaces, HSE06 was 1.34 eV off on average (42% of their size), mostly too low. That failed our check, as it did no better between like cases than predicting no change. Against 8 measured barriers for electrons, in stacks with oxidised interfaces, HSE06 was 0.80 eV off on average (25% of their size), mostly too low. That failed our check, as it did no better between like cases than predicting no change. A defect's shift of the barrier had the measured sign in 9 of 9 cases in HSE06, as a median over sites, though 7 of those medians were under 0.1 eV. No formation energy or size of a shift was checked. The cell is neutral, so any charge on the defect comes from the electrodes, whose Fermi level sets it. Every value is for this cell's 9.9 × 10¹³ defects per cm², with no correction to a lone defect. Inside the oxide that density favours smaller charges, lowers a positive defect's levels and raises a negative one's. No value has vibrations or temperature. In r²SCAN this glass's bands lie about 0.5 eV lower in its middle than near its faces, which a charged defect feels, and which the given edges average out. "], "members": [{"member": "H, 1.1 Å from the electrode's outer plane at interface 1", "note": "With a free spin HSE06 makes a false magnet of this electrode (0.50 μB on its average atom), so its values here have no spin. With a free spin LAK makes a false magnet of this electrode (0.47 μB on its average atom), so its values here have no spin.", "HSE06": 0.0, "LAK": -0.01, "r²SCAN": -0.01, "PBEsol": -0.01}, {"member": "O, 1.2 Å from the electrode's outer plane at interface 1", "note": "With a free spin HSE06 makes a false magnet of this electrode (0.50 μB on its average atom), so its values here have no spin. With a free spin LAK makes a false magnet of this electrode (0.47 μB on its average atom), so its values here have no spin.", "HSE06": 0.11, "LAK": 0.09, "r²SCAN": 0.08, "PBEsol": 0.06}], "agreement": {"margin": 0.02, "all methods": {"on_each_member's_sign": {"agree": 1, "disagree": 0, "too_close_to_tell": 1}, "on_each_pair's_order": {"agree": 1, "disagree": 0}}, "LAK against HSE06": {"on_each_member's_sign": {"agree": 1, "disagree": 0, "too_close_to_tell": 1}, "on_each_pair's_order": {"agree": 1, "disagree": 0}, "mean_difference": -0.015, "mean_absolute_difference_as_percent_of_the_mean_size": 27.3, "mean_absolute_difference_in_changes_between_members_as_percent_of_their_mean_size": 9.1}, "r²SCAN against HSE06": {"on_each_member's_sign": {"agree": 1, "disagree": 0, "too_close_to_tell": 1}, "on_each_pair's_order": {"agree": 1, "disagree": 0}, "mean_difference": -0.02, "mean_absolute_difference_as_percent_of_the_mean_size": 36.4, "mean_absolute_difference_in_changes_between_members_as_percent_of_their_mean_size": 18.2}, "PBEsol against HSE06": {"on_each_member's_sign": {"agree": 1, "disagree": 0, "too_close_to_tell": 1}, "on_each_pair's_order": {"agree": 1, "disagree": 0}, "mean_difference": -0.03, "mean_absolute_difference_as_percent_of_the_mean_size": 54.5, "mean_absolute_difference_in_changes_between_members_as_percent_of_their_mean_size": 36.4}}}]}